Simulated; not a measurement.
{"formula": "Sn3S4", "space_group": "R-3m", "property": "Seebeck coefficient against doping and temperature", "of": {"carriers": "electrons"}, "method": {"name": "Boltzmann equation at a constant relaxation time, on r²SCAN's bands with spin–orbit coupling and without rVV10", "program": "The DFT code and BoltzTraP2 26.3.1", "known_error": "In our tests on six undoped semimetals at 300 K, it had the wrong sign in four, and missed the measured coefficients by 9 to 177 μV/K. In later tests with the DFT code on ScAs and WSi₂, whose bands overlap by over 1 eV, it had the right signs, and missed their small coefficients by up to 7 μV/K. Our only test on a doped crystal whose bands overlap by over 0.1 eV in r²SCAN was Cu₃SbSe₄, which is really a semiconductor, and there it missed measured coefficients by up to 340 μV/K."}, "notes": ["Each mass is that of one parabolic band with as many electrons and the same conductivity or Seebeck coefficient. Those are of the electrons alone, and count the undoped crystal's own among them.", "The values without an axis are for grains of all orientations side by side.", "While one sign of carrier conducts, the coefficient depends on how the relaxation time changes with energy, and not on its length. The second set of values has scattering in proportion to the density of states, which in doped crystals missed measurements by more, nearly always falling short, and sometimes had the wrong sign. Among undoped semimetals it had the measured sign in CoSi, NbP, NbAs, TaAs and ScAs, but on r²SCAN's bands not in Fe₂VAl.", "Doping only moves the Fermi level in the static crystal's bands, which is crude at 10²¹ per cm³. Phonon drag and polarons are left out, and whether the crystal can be so doped or so heated isn't calculated."], "caution": "Some of these results are doubtful; see the notes after them.", "values": {"net_doping_per_cm3": [1e+18, 1e+19, 1e+20, 1e+21], "seebeck_coefficient_microvolt_per_K": {"300 K": [13, 12, 10, -8], "600 K": [10, 10, 9, -6], "900 K": [12, 12, 11, 1]}, "seebeck_coefficient_with_scattering_by_density_of_states_microvolt_per_K": {"300 K": [-4, -5, -5, 7], "600 K": [8, 8, 8, 14], "900 K": [17, 17, 17, 21]}, "seebeck_coefficient_by_axis_microvolt_per_K": {"a": {"300 K": [13, 13, 10, -11], "600 K": [9, 9, 8, -7], "900 K": [11, 11, 10, 1]}, "c": {"300 K": [11, 11, 12, 8], "600 K": [13, 13, 12, 2], "900 K": [17, 17, 15, 2]}}, "conductivity_over_relaxation_time_1e18_per_ohm_m_s": {"300 K": [100, 100, 100, 100], "600 K": [110, 110, 110, 110], "900 K": [120, 120, 120, 110]}, "conductivity_over_relaxation_time_by_axis_1e18_per_ohm_m_s": {"a": {"300 K": [130, 130, 130, 140], "600 K": [140, 140, 140, 140], "900 K": [150, 150, 150, 150]}, "c": {"300 K": [46, 46, 45, 39], "600 K": [46, 46, 45, 43], "900 K": [47, 47, 47, 46]}}, "undoped_seebeck_coefficient_microvolt_per_K": {"300 K": 13, "600 K": 10, "900 K": 12}, "undoped_seebeck_coefficient_with_scattering_by_density_of_states_microvolt_per_K": {"300 K": -4, "600 K": 8, "900 K": 17}, "undoped_seebeck_coefficient_by_axis_microvolt_per_K": {"a": {"300 K": 13, "600 K": 9, "900 K": 11}, "c": {"300 K": 11, "600 K": 13, "900 K": 17}}, "undoped_conductivity_over_relaxation_time_1e18_per_ohm_m_s": {"300 K": 100, "600 K": 110, "900 K": 120}, "undoped_conductivity_over_relaxation_time_by_axis_1e18_per_ohm_m_s": {"a": {"300 K": 130, "600 K": 140, "900 K": 150}, "c": {"300 K": 46, "600 K": 46, "900 K": 47}}, "undoped_carriers_of_each_sign_per_cm3": {"300 K": 8.9e+20, "600 K": 1e+21, "900 K": 1.2e+21}, "fermi_level_above_the_conduction_band_bottom_eV": {"300 K": [0.47, 0.47, 0.48, 0.56], "600 K": [0.47, 0.47, 0.48, 0.55], "900 K": [0.47, 0.47, 0.48, 0.54]}, "conductivity_mass_in_electron_masses": {"300 K": [0.59, 0.59, 0.59, 0.61], "600 K": [0.6, 0.6, 0.6, 0.67], "900 K": [0.65, 0.65, 0.66, 0.74]}, "seebeck_mass_in_electron_masses": {"300 K": [0.99, 1.0, 1.1, 1.4], "600 K": [0.97, 0.98, 1.0, 1.3], "900 K": [0.94, 0.95, 0.96, 1.1]}, "highest_power_factor_over_relaxation_time_1e10_W_per_m_K2_s": {"300 K": 0.71, "600 K": 0.33}, "doping_at_that_power_factor_per_cm3": {"300 K": 1e+21, "600 K": 1e+21}, "seebeck_coefficient_at_that_power_factor_microvolt_per_K": {"300 K": -8, "600 K": -6}, "overlap_of_these_bands_eV": 0.88}, "structure": {"cell": {"a": 3.913, "c": 37.184}, "sites": [["Sn", "3a", 0, 0, 0], ["Sn", "6c", 0, 0, 0.2407], ["S", "6c", 0, 0, 0.1283], ["S", "6c", 0, 0, 0.3748]], "relaxed_in": "r²SCAN+rVV10", "starting_structure": "a calculated one from the Alexandria database"}, "ground_state": {"method": "r²SCAN+rVV10", "program": "dft", "energy_above_hull_meV_per_atom": 97, "magnetic_order": "none"}, "notes_on_the_results": {"notes": ["The undoped crystal's own electrons and holes change the coefficient by 10 μV/K or more up to 10²¹ per cm³ at 300 K, up to 10²¹ at 600 K and up to 10²¹ at 900 K, and the second set's often at heavier doping and lower temperature too. Those values, of which some even have their sign reversed, hang on the overlap, and on giving electrons and holes the same relaxation time. r²SCAN can close a real gap. HSE06 gives these bands no gap.", "The bands have an overlap of 0.88 eV, against an overlap of 0.89 eV without spin–orbit coupling. A narrow gap or an overlap can change much with the method, and these results with it.", "Within 0.3 eV of their bottom, the conduction bands have minima at a point near k = (0.35, 0.29, 0.43) (6 valleys). Here k is in the reciprocal axes of the conventional cell. Valleys with a barrier of under 15 meV between them count as one.", "BoltzTraP2 interpolated the bands from 735 k-points that symmetry leaves distinct, and misses further points in and around the overlap by about 5 meV.", "If the real crystal has a gap, even HSE06 may leave it too narrow or closed, since the structure was relaxed without one, which can move the bonds that set it.", "The undoped values hang on the overlap, and the coefficient above all on the assumption that electrons and holes have the same relaxation time. At 300 K the two sets disagree even in its sign, so the bands alone don't settle it.", "The highest power factor is sought among the dopings of 10¹⁷ to 10²¹ per cm³ that give the coefficient the carriers' own sign, and leave the Fermi level within 0.5 eV of the overlap. At 300 and 600 K it is still rising at one of those limits. At 900 K there is no such doping. At 300 and 600 K its coefficient is under 100 μV/K in size, so the carriers' own conduction of heat would leave a poor thermoelectric."]}, "run_times": {"this_property": ["r²SCAN single point, 2 runs (7 atoms): 5 s (100 k-points) and 9 s (675 k-points) on 4 vCPUs (AMD EPYC).", "r²SCAN single point with band energies (7 atoms, 338 k-points, bands at 160 k-points): 6 s on 16 vCPUs (AMD EPYC).", "r²SCAN+SOC single point with band energies, 4 runs (7 atoms, 432 k-points): from 18 s (bands at 266 k-points) to 53 s (bands at 206 k-points) on 16 vCPUs (Intel Xeon), summing to 2.1 min.", "BoltzTraP2, band interpolation and Boltzmann transport (7 atoms, 4 bands, 735 irreducible k-points): 18 s on 4 vCPUs (Intel Xeon).", "BoltzTraP2, band interpolation and search for valleys (7 atoms, 4 bands, 735 irreducible k-points): 17 s on 4 vCPUs (Intel Xeon).", "Together these used 39 vCPU-minutes."]}}